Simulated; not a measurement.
{"material": "W on GaP(001)", "family": "semiconductors under one contact", "design": {"semiconductor": "GaP", "face": "(001)", "contact": "W"}, "name": "W on GaP(001)", "semiconductor": "GaP", "semiconductor_face": "(001)", "contact": "W", "contact_structure": "bcc", "contact_space_group": "Im-3m", "spin": "none, so any magnetic order is left out", "terminating_element": null, "segregated_element": null, "method": "Periodic cells of alternating semiconductor and contact, each with two interfaces and its own orientation of the contact, which takes the strain. The learned potential PET-MAD chose each cell's endings and arrangement. Our DFT code then relaxed all but the semiconductor's middle in r²SCAN (PAW, 480 eV). A barrier joins r²SCAN's Fermi level to the bulk's HSE06 band edges through the electrostatic potential in that middle, with spin–orbit coupling in the valence edge. It and the interface energy are means of the cell's two interfaces. The interface energy is against the bulk semiconductor and the strained contact, whose strain energy is the learned potential's, at the chemical potentials given, which are in the middle of any range that is left free, and against the pure element for any added atoms. That with no reservoir has each cell at the potentials that favour it least, of those that the two crystals allow. A relaxation has settled once its forces are under 0.12 eV/Å and the next step promises under 0.03 eV, or once they are under 0.35 eV/Å and two steps have gained under 0.03 eV.", "check_against_measurements": {"summary": "The calculated electron barriers were compared with 84 published values, for cleanly laid metals and a few silicides on 16 semiconductors, and their difference between two semiconductors under one contact was 0.42 eV off (root mean square), or 0.38 eV without two partly finished cases. Diamond, SiC, GaN and ZnO were then set aside, as their barriers had been 0.6 to 1.2 eV off in separate checks of changing the contact, and on the other eleven it was 0.30 eV off, against 0.58 eV for predicting none, with barriers that were 0.16 eV too low on average, and nearly 0.4 eV on ZnS, ZnTe and CdTe. The difference between two contacts on one III–V crystal was worse than predicting none, and so was that between two nitrides or other such compounds on Si or Ge. On Ge, counting a later comparison, six of the seven contacts that were calculated under 0.35 eV measure 0.49 to 0.60. The ordered alloys, InAs, GaSb, AlSb, AlP, BP, BAs, BeTe, CdSe, the polar faces of CdS, compound contacts on any of these but Si and Ge, hole barriers, interface energies and the effect of changing the face are unchecked.", "properties": {"electron barrier": {"bar": "missed, with an error in a change of 0.42 eV, against a bar of 0.40 and 1.50 for predicting no change, once two partly finished cases are counted", "least_change_taken_as_resolved": "0.45 eV"}}, "failed": {"a barrier's change between two contacts on one III–V crystal": "an error in a change of 0.22 eV, against a bar of 0.40 and 0.17 for predicting no change", "a barrier's change between two nitrides or other such compounds on Si or Ge": "an error in a change of 0.36 eV, against a bar of 0.40 and 0.26 for predicting no change"}}, "notes": ["every interface is clean and at 0 K; the search lets the outer 3 to 4 Å of each crystal mix, which for a reactive metal can take up most or all of the contact, as that may be only 11 Å thick", "the search is short and can miss the lowest arrangement, and the barriers have no image lowering or band bending", "the k-mesh is shifted to leave out the zone's centre, so states at a band's very edge aren't sampled; a negative barrier means that the Fermi level lies in the band, and its size is rough", "VASP supplied the band edges' small steps from the k-mesh to the true extrema, and the spin–orbit shift"], "caution": "Some of these results are doubtful; see the notes after them.", "electron_barrier_eV": 1.04, "hole_barrier_eV": 1.19, "hse06_band_gap_eV": 2.23, "interface_energy_J_per_m2": 1.91, "interface_energy_with_no_reservoir_J_per_m2": 2.26, "values_are": "means over the cells", "cells_without_a_result": 0, "barrier_standard_error_eV": 0.07, "barrier_standard_error_is": "from the 0.14 eV by which such a contact's cells usually scatter", "chemical_potentials_against_the_elements_eV": {"Ga": -0.53, "P": -0.53, "W": 0.0}, "cells": [{"contact_face": "(110)", "contact_strains_percent": [5.3, -0.7], "area_angstrom2": 44.6, "formula": "Ga24P27W36", "electron_barrier_eV": 0.92, "hole_barrier_eV": 1.31, "interface_energy_J_per_m2": 1.75, "k_mesh": [6, 4, 1], "largest_force_eV_per_angstrom": 0.064, "relaxation_settled": true, "thickest_mixed_layer_angstrom": 0.0, "contact_atoms": 36, "contact_atoms_over_3.6_angstrom_from_the_semiconductors": 24, "structure_from_the_learned_potential": {"lattice_angstrom": [[3.854, 3.854, 0.0], [-7.707, 3.854, 0.0], [-4.167, 1.607, 36.379]], "species": ["W", "W", "W", "W", "W", "W", "W", "W", "W", "W", "W", "W", "P", "P", "P", "Ga", "Ga", "Ga", "P", "P", "P", "Ga", "Ga", "Ga", "P", "P", "P", "Ga", "Ga", "Ga", "P", "P", "P", "Ga", "Ga", "Ga", "P", "P", "P", "Ga", "Ga", "Ga", "P", "P", "P", "Ga", "Ga", "Ga", "P", "P", "P", "Ga", "Ga", "Ga", "P", "P", "P", "Ga", "Ga", "Ga", "P", "P", "P", "W", "W", "W", "W", "W", "W", "W", "W", "W", "W", "W", "W", "W", "W", "W", "W", "W", "W", "W", "W", "W", "W", "W", "W"], "cartesian_positions_angstrom": [[-0.007, 5.774, -14.202], [0.619, 2.52, -14.203], [-4.489, 5.172, -14.203], [-2.544, 7.036, -14.186], [2.529, 4.508, -14.187], [-1.932, 3.846, -14.133], [-6.752, 4.792, -12.066], [2.878, 2.896, -12.062], [0.322, 4.083, -11.987], [-4.187, 3.615, -11.989], [-2.169, 5.513, -11.95], [-1.691, 2.18, -11.945], [-3.858, 1.923, -10.288], [0.154, 2.346, -10.23], [-3.999, 5.349, -10.228], [-1.992, 5.728, -8.889], [-1.865, 1.977, -8.895], [-5.776, 5.781, -8.719], [-5.821, 3.796, -7.497], [1.968, 3.91, -7.497], [-1.927, 3.851, -7.486], [-3.862, 3.846, -6.13], [0.001, 0.002, -6.096], [0.01, 3.862, -6.13], [-3.854, 5.781, -4.769], [0.0, 1.927, -4.769], [-3.854, 1.927, -4.769], [-1.927, 1.927, -3.406], [-1.927, 5.781, -3.406], [1.927, 1.927, -3.406], [-1.927, 3.854, -2.044], [-5.781, 3.854, -2.044], [1.927, 3.854, -2.044], [0.0, 0.0, -0.681], [0.0, 3.854, -0.681], [-3.854, 3.854, -0.681], [0.0, 1.927, 0.681], [-3.854, 1.927, 0.681], [-3.854, 5.781, 0.681], [-1.927, 5.781, 2.044], [1.927, 1.927, 2.044], [-1.927, 1.927, 2.044], [-5.781, 3.854, 3.406], [1.927, 3.854, 3.406], [-1.927, 3.854, 3.406], [0.0, 3.854, 4.769], [-3.854, 3.854, 4.769], [0.0, 0.0, 4.769], [-3.843, 1.929, 6.133], [-3.855, 5.78, 6.149], [-0.013, 1.923, 6.133], [1.905, 1.922, 7.484], [-1.906, 5.787, 7.484], [-1.927, 1.927, 7.505], [-5.782, 3.853, 8.86], [1.877, 3.839, 8.863], [-1.878, 3.868, 8.861], [-3.812, 3.906, 10.148], [-3.896, 7.649, 10.15], [-0.001, 3.85, 10.312], [-3.997, 2.063, 11.591], [0.145, 1.783, 11.594], [-3.855, 5.775, 11.7], [-1.746, 6.037, 13.385], [-5.959, 5.511, 13.387], [3.533, 3.67, 13.406], [-3.532, 4.028, 13.406], [0.974, 4.798, 13.453], [-0.97, 2.899, 13.455], [-5.78, 3.846, 15.569], [-3.853, 5.773, 15.575], [-0.618, 1.306, 15.584], [-3.234, 2.534, 15.583], [-1.305, 4.496, 15.595], [1.308, 3.198, 15.595], [-1.61, 6.095, 17.784], [0.969, 4.807, 17.793], [-4.168, 7.38, 17.794], [-3.54, 4.167, 17.792], [-0.965, 2.886, 17.793], [-6.098, 5.453, 17.785], [-1.285, 4.492, 19.996], [1.288, 3.204, 20.001], [-3.864, 5.776, 19.996], [-3.215, 2.56, 19.995], [-0.629, 1.278, 19.999], [-5.783, 3.849, 20.0]]}, "structure_relaxed_in_r2scan": {"lattice_angstrom": [[3.854, 3.854, 0.0], [-7.707, 3.854, 0.0], [-4.189, 1.593, 36.302]], "species": ["W", "W", "W", "W", "W", "W", "W", "W", "W", "W", "W", "W", "P", "P", "P", "Ga", "Ga", "Ga", "P", "P", "P", "Ga", "Ga", "Ga", "P", "P", "P", "Ga", "Ga", "Ga", "P", "P", "P", "Ga", "Ga", "Ga", "P", "P", "P", "Ga", "Ga", "Ga", "P", "P", "P", "Ga", "Ga", "Ga", "P", "P", "P", "Ga", "Ga", "Ga", "P", "P", "P", "Ga", "Ga", "Ga", "P", "P", "P", "W", "W", "W", "W", "W", "W", "W", "W", "W", "W", "W", "W", "W", "W", "W", "W", "W", "W", "W", "W", "W", "W", "W", "W"], "cartesian_positions_angstrom": [[0.01, 5.782, -14.22], [0.647, 2.539, -14.202], [-4.469, 5.18, -14.202], [-2.518, 7.052, -14.182], [2.548, 4.52, -14.187], [-1.91, 3.853, -14.146], [-6.736, 4.789, -12.062], [2.918, 2.934, -12.059], [0.321, 4.093, -11.981], [-4.142, 3.612, -11.988], [-2.188, 5.532, -11.981], [-1.647, 2.179, -11.995], [-3.851, 1.928, -10.266], [0.15, 2.353, -10.224], [-4.012, 5.345, -10.232], [-1.996, 5.724, -8.921], [-1.858, 1.978, -8.913], [-5.784, 5.775, -8.736], [-5.82, 3.792, -7.506], [1.966, 3.907, -7.506], [-1.927, 3.854, -7.488], [-3.865, 3.844, -6.143], [-0.0, -0.0, -6.109], [0.011, 3.863, -6.143], [-3.854, 5.781, -4.769], [0.0, 1.927, -4.769], [-3.854, 1.927, -4.769], [-1.927, 1.927, -3.406], [-1.927, 5.781, -3.406], [1.927, 1.927, -3.406], [-1.927, 3.854, -2.044], [-5.781, 3.854, -2.044], [1.927, 3.854, -2.044], [0.0, 0.0, -0.681], [0.0, 3.854, -0.681], [-3.854, 3.854, -0.681], [0.0, 1.927, 0.681], [-3.854, 1.927, 0.681], [-3.854, 5.781, 0.681], [-1.927, 5.781, 2.044], [1.927, 1.927, 2.044], [-1.927, 1.927, 2.044], [-5.781, 3.854, 3.406], [1.927, 3.854, 3.406], [-1.927, 3.854, 3.406], [0.0, 3.854, 4.769], [-3.854, 3.854, 4.769], [0.0, 0.0, 4.769], [-3.806, 1.933, 6.13], [-3.855, 5.782, 6.149], [-0.05, 1.921, 6.131], [1.869, 1.958, 7.46], [-1.872, 5.753, 7.459], [-1.93, 1.925, 7.593], [-5.782, 3.856, 8.759], [1.771, 3.803, 8.936], [-1.784, 3.904, 8.929], [-3.816, 4.003, 10.016], [-3.898, 7.563, 10.01], [-0.018, 3.851, 10.67], [-3.955, 2.319, 11.566], [0.107, 1.534, 11.566], [-3.836, 5.787, 11.641], [-1.723, 6.035, 13.335], [-5.98, 5.528, 13.332], [3.541, 3.652, 13.34], [-3.542, 4.063, 13.344], [0.932, 4.785, 13.299], [-0.928, 2.926, 13.306], [-5.783, 3.85, 15.495], [-3.853, 5.776, 15.548], [-0.63, 1.311, 15.503], [-3.219, 2.534, 15.503], [-1.294, 4.492, 15.511], [1.303, 3.21, 15.514], [-1.599, 6.096, 17.704], [0.969, 4.809, 17.708], [-4.172, 7.385, 17.708], [-3.53, 4.164, 17.702], [-0.969, 2.887, 17.706], [-6.108, 5.458, 17.708], [-1.28, 4.489, 19.917], [1.281, 3.199, 19.909], [-3.858, 5.777, 19.914], [-3.217, 2.561, 19.92], [-0.638, 1.276, 19.921], [-5.776, 3.851, 19.912]]}}, {"contact_face": "(211)", "contact_strains_percent": [1.3, -0.7], "area_angstrom2": 74.3, "formula": "Ga40P47W59", "electron_barrier_eV": 1.09, "hole_barrier_eV": 1.14, "interface_energy_J_per_m2": 2.06, "k_mesh": [6, 2, 1], "largest_force_eV_per_angstrom": 0.058, "relaxation_settled": true, "thickest_mixed_layer_angstrom": 0.3, "contact_atoms": 59, "contact_atoms_over_3.6_angstrom_from_the_semiconductors": 34, "structure_from_the_learned_potential": {"lattice_angstrom": [[3.854, 3.854, 0.0], [-11.561, 7.707, 0.0], [3.64, -2.552, 36.237]], "species": ["W", "W", "W", "W", "W", "W", "W", "W", "W", "W", "W", "W", "P", "W", "W", "W", "W", "W", "P", "P", "P", "P", "P", "Ga", "Ga", "Ga", "Ga", "Ga", "P", "P", "P", "P", "P", "Ga", "Ga", "Ga", "Ga", "Ga", "P", "P", "P", "P", "P", "Ga", "Ga", "Ga", "Ga", "Ga", "P", "P", "P", "P", "P", "Ga", "Ga", "Ga", "Ga", "Ga", "P", "P", "P", "P", "P", "Ga", "Ga", "Ga", "Ga", "Ga", "P", "P", "P", "P", "P", "Ga", "Ga", "Ga", "Ga", "Ga", "P", "P", "P", "P", "P", "Ga", "Ga", "Ga", "Ga", "Ga", "P", "P", "P", "P", "P", "Ga", "Ga", "Ga", "Ga", "Ga", "P", "P", "P", "P", "P", "P", "W", "W", "W", "W", "W", "W", "W", "W", "W", "W", "W", "W", "W", "W", "W", "W", "W", "W", "W", "W", "W", "W", "W", "W", "W", "W", "W", "W", "W", "W", "W", "W", "W", "W", "W", "W", "W", "W", "W", "W", "W", "W"], "cartesian_positions_angstrom": [[-0.069, 4.732, -14.193], [-2.026, 2.806, -14.214], [-3.329, 7.933, -14.141], [-5.254, 5.985, -14.133], [-10.387, 7.289, -14.126], [-8.472, 9.207, -14.117], [0.187, 1.964, -12.905], [-2.898, 4.974, -12.871], [-1.04, 6.933, -12.843], [2.142, 3.796, -12.822], [-6.242, 8.197, -12.75], [-8.164, 6.296, -12.696], [-0.562, 4.257, -11.817], [-3.924, 7.238, -11.695], [-7.195, 10.594, -11.661], [-5.746, 5.288, -11.63], [-2.449, 2.231, -11.622], [-9.242, 8.703, -11.575], [-0.204, 1.089, -10.639], [-4.283, 3.353, -10.433], [-7.161, 8.488, -10.421], [-7.816, 5.387, -10.302], [-3.86, 5.519, -9.916], [-9.609, 9.597, -9.102], [-1.94, 1.958, -9.026], [-5.789, 9.653, -8.834], [-5.928, 5.822, -8.734], [-1.802, 5.953, -8.754], [1.92, 3.846, -7.643], [-1.818, 3.867, -7.563], [-9.648, 7.762, -7.532], [-5.805, 7.744, -7.428], [-5.836, 3.925, -7.353], [-7.729, 11.558, -6.172], [-3.908, 7.7, -6.057], [-7.75, 7.711, -6.115], [0.059, 3.844, -6.146], [-3.793, 3.871, -6.142], [0.0, 1.927, -4.769], [-7.708, 5.781, -4.769], [-7.708, 9.634, -4.769], [0.0, 5.781, -4.769], [-3.854, 5.781, -4.769], [-5.781, 9.634, -3.406], [-1.927, 5.781, -3.406], [-5.781, 5.781, -3.406], [1.927, 1.927, -3.406], [-1.927, 1.927, -3.406], [-9.634, 7.708, -2.044], [-1.927, 7.708, -2.044], [-5.781, 7.708, -2.044], [1.927, 3.854, -2.044], [-1.927, 3.854, -2.044], [-3.854, 7.708, -0.681], [0.0, 3.854, -0.681], [-3.854, 3.854, -0.681], [-7.708, 7.708, -0.681], [3.854, 3.854, -0.681], [-7.708, 5.781, 0.681], [0.0, 5.781, 0.681], [-3.854, 5.781, 0.681], [-7.708, 9.634, 0.681], [0.0, 1.927, 0.681], [-1.927, 5.781, 2.044], [-9.634, 9.634, 2.044], [-1.927, 1.927, 2.044], [-5.781, 5.781, 2.044], [-5.781, 9.634, 2.044], [-1.927, 7.708, 3.406], [1.927, 3.854, 3.406], [-1.927, 3.854, 3.406], [-5.781, 7.708, 3.406], [-9.634, 7.708, 3.406], [0.0, 3.854, 4.769], [-7.708, 7.708, 4.769], [3.854, 3.854, 4.769], [-3.854, 3.854, 4.769], [-3.854, 7.708, 4.769], [-0.016, 5.769, 6.134], [-7.714, 9.64, 6.136], [0.005, 1.933, 6.157], [-3.858, 5.786, 6.138], [-7.685, 5.772, 6.118], [-5.758, 9.633, 7.445], [-1.946, 1.975, 7.485], [-1.938, 5.747, 7.502], [-5.776, 5.795, 7.504], [-9.625, 9.627, 7.531], [1.922, 3.906, 8.852], [-1.93, 7.689, 8.844], [-5.865, 7.753, 8.854], [-9.554, 7.638, 8.879], [-2.116, 3.861, 8.925], [-0.094, 3.661, 10.058], [-3.9, 7.82, 10.079], [-7.683, 11.394, 10.158], [-7.695, 7.714, 10.409], [-4.083, 3.952, 10.487], [0.647, 1.804, 11.234], [-7.168, 5.524, 11.774], [-4.022, 6.344, 11.886], [-7.364, 9.849, 11.941], [-0.682, 4.609, 12.221], [-2.516, 2.292, 12.23], [-7.127, 7.611, 13.047], [-3.803, 4.262, 13.061], [1.304, 3.067, 13.177], [-1.94, 6.397, 13.152], [-0.639, 1.12, 13.198], [-5.285, 9.579, 13.175], [-4.784, 6.728, 14.247], [-6.687, 4.826, 14.25], [-1.529, 3.452, 14.312], [-8.052, 9.89, 14.341], [-9.922, 7.951, 14.393], [0.381, 5.387, 14.392], [-2.552, 5.73, 15.622], [-7.685, 6.997, 15.63], [0.667, 2.496, 15.676], [-4.47, 3.811, 15.646], [-5.763, 8.902, 15.652], [2.585, 4.431, 15.72], [-10.581, 7.304, 16.926], [-2.243, 2.833, 16.95], [-5.441, 6.026, 16.904], [-8.653, 9.235, 16.95], [-0.322, 4.747, 16.95], [-3.515, 7.955, 16.894], [0.012, 1.865, 18.248], [-3.206, 5.074, 18.242], [-6.396, 8.272, 18.22], [1.939, 3.786, 18.24], [-1.279, 6.999, 18.23], [-8.324, 6.342, 18.21], [-0.965, 4.106, 19.533], [-4.161, 7.308, 19.521], [-7.369, 10.527, 19.492], [-2.894, 2.178, 19.533], [-6.09, 5.38, 19.511], [-9.299, 8.595, 19.493], [-1.924, 6.353, 20.851], [-5.111, 9.561, 20.816], [-0.641, 1.213, 20.813], [-3.859, 4.428, 20.851], [-7.036, 7.64, 20.778], [1.29, 3.135, 20.838]]}, "structure_relaxed_in_r2scan": {"lattice_angstrom": [[3.854, 3.854, 0.0], [-11.561, 7.707, 0.0], [3.601, -2.477, 36.199]], "species": ["W", "W", "W", "W", "W", "W", "W", "W", "W", "W", "W", "W", "P", "W", "W", "W", "W", "W", "P", "P", "P", "P", "P", "Ga", "Ga", "Ga", "Ga", "Ga", "P", "P", "P", "P", "P", "Ga", "Ga", "Ga", "Ga", "Ga", "P", "P", "P", "P", "P", "Ga", "Ga", "Ga", "Ga", "Ga", "P", "P", "P", "P", "P", "Ga", "Ga", "Ga", "Ga", "Ga", "P", "P", "P", "P", "P", "Ga", "Ga", "Ga", "Ga", "Ga", "P", "P", "P", "P", "P", "Ga", "Ga", "Ga", "Ga", "Ga", "P", "P", "P", "P", "P", "Ga", "Ga", "Ga", "Ga", "Ga", "P", "P", "P", "P", "P", "Ga", "Ga", "Ga", "Ga", "Ga", "P", "P", "P", "P", "P", "P", "W", "W", "W", "W", "W", "W", "W", "W", "W", "W", "W", "W", "W", "W", "W", "W", "W", "W", "W", "W", "W", "W", "W", "W", "W", "W", "W", "W", "W", "W", "W", "W", "W", "W", "W", "W", "W", "W", "W", "W", "W", "W"], "cartesian_positions_angstrom": [[0.034, 4.665, -14.175], [-1.913, 2.74, -14.154], [-3.24, 7.874, -14.133], [-5.164, 5.916, -14.119], [-10.299, 7.208, -14.098], [-8.375, 9.138, -14.105], [0.284, 1.854, -12.865], [-2.825, 4.916, -12.872], [-0.934, 6.858, -12.828], [2.215, 3.702, -12.776], [-6.131, 8.133, -12.743], [-8.066, 6.227, -12.718], [-0.506, 4.135, -11.798], [-3.788, 7.152, -11.672], [-7.113, 10.537, -11.64], [-5.639, 5.21, -11.637], [-2.389, 2.139, -11.582], [-9.118, 8.641, -11.544], [-0.119, 1.007, -10.571], [-4.218, 3.288, -10.4], [-7.034, 8.362, -10.446], [-7.748, 5.335, -10.323], [-3.89, 5.461, -9.842], [-9.632, 9.585, -9.101], [-1.865, 1.931, -8.999], [-5.743, 9.674, -8.89], [-5.935, 5.813, -8.701], [-1.781, 5.953, -8.783], [1.922, 3.824, -7.633], [-1.819, 3.868, -7.572], [-9.646, 7.746, -7.541], [-5.804, 7.769, -7.438], [-5.848, 3.903, -7.341], [-7.727, 11.553, -6.178], [-3.921, 7.7, -6.056], [-7.75, 7.716, -6.123], [0.06, 3.844, -6.152], [-3.792, 3.869, -6.151], [0.0, 1.927, -4.769], [-7.708, 5.781, -4.769], [-7.708, 9.634, -4.769], [0.0, 5.781, -4.769], [-3.854, 5.781, -4.769], [-5.781, 9.634, -3.406], [-1.927, 5.781, -3.406], [-5.781, 5.781, -3.406], [1.927, 1.927, -3.406], [-1.927, 1.927, -3.406], [-9.634, 7.708, -2.044], [-1.927, 7.708, -2.044], [-5.781, 7.708, -2.044], [1.927, 3.854, -2.044], [-1.927, 3.854, -2.044], [-3.854, 7.708, -0.681], [0.0, 3.854, -0.681], [-3.854, 3.854, -0.681], [-7.708, 7.708, -0.681], [3.854, 3.854, -0.681], [-7.708, 5.781, 0.681], [0.0, 5.781, 0.681], [-3.854, 5.781, 0.681], [-7.708, 9.634, 0.681], [0.0, 1.927, 0.681], [-1.927, 5.781, 2.044], [-9.634, 9.634, 2.044], [-1.927, 1.927, 2.044], [-5.781, 5.781, 2.044], [-5.781, 9.634, 2.044], [-1.927, 7.708, 3.406], [1.927, 3.854, 3.406], [-1.927, 3.854, 3.406], [-5.781, 7.708, 3.406], [-9.634, 7.708, 3.406], [0.0, 3.854, 4.769], [-7.708, 7.708, 4.769], [3.854, 3.854, 4.769], [-3.854, 3.854, 4.769], [-3.854, 7.708, 4.769], [-0.02, 5.769, 6.124], [-7.715, 9.64, 6.135], [0.006, 1.932, 6.151], [-3.872, 5.788, 6.134], [-7.687, 5.774, 6.119], [-5.761, 9.632, 7.449], [-1.951, 1.953, 7.478], [-1.946, 5.755, 7.486], [-5.786, 5.794, 7.521], [-9.627, 9.631, 7.536], [1.906, 3.902, 8.867], [-1.939, 7.683, 8.847], [-5.86, 7.76, 8.87], [-9.565, 7.642, 8.875], [-2.126, 3.854, 8.878], [-0.138, 3.602, 10.054], [-3.899, 7.8, 10.109], [-7.689, 11.416, 10.169], [-7.709, 7.76, 10.409], [-4.065, 3.901, 10.471], [0.766, 1.819, 11.212], [-7.106, 5.51, 11.799], [-4.062, 6.332, 11.916], [-7.281, 9.876, 11.938], [-0.782, 4.686, 12.122], [-2.459, 2.126, 12.12], [-7.093, 7.607, 13.032], [-3.723, 4.226, 13.008], [1.391, 3.092, 13.161], [-1.948, 6.442, 13.134], [-0.533, 1.132, 13.177], [-5.225, 9.57, 13.195], [-4.74, 6.753, 14.263], [-6.662, 4.849, 14.273], [-1.487, 3.428, 14.267], [-8.0, 9.905, 14.344], [-9.847, 7.952, 14.371], [0.401, 5.375, 14.332], [-2.499, 5.748, 15.607], [-7.622, 7.02, 15.634], [0.718, 2.512, 15.646], [-4.414, 3.836, 15.597], [-5.714, 8.931, 15.657], [2.647, 4.452, 15.695], [-10.522, 7.333, 16.913], [-2.198, 2.848, 16.899], [-5.388, 6.042, 16.903], [-8.601, 9.259, 16.938], [-0.272, 4.766, 16.912], [-3.459, 7.966, 16.9], [0.068, 1.88, 18.234], [-3.148, 5.076, 18.22], [-6.343, 8.299, 18.219], [1.994, 3.801, 18.215], [-1.228, 7.007, 18.208], [-8.274, 6.364, 18.212], [-0.912, 4.116, 19.491], [-4.107, 7.324, 19.503], [-7.314, 10.54, 19.494], [-2.837, 2.183, 19.501], [-6.035, 5.389, 19.491], [-9.252, 8.605, 19.482], [-1.866, 6.352, 20.815], [-5.06, 9.564, 20.806], [-0.6, 1.224, 20.781], [-3.81, 4.435, 20.82], [-6.982, 7.64, 20.778], [1.338, 3.15, 20.815]]}}, {"contact_face": "(110)", "contact_strains_percent": [4.0, 0.6], "area_angstrom2": 74.3, "formula": "Ga40P47W60", "electron_barrier_eV": 1.0, "hole_barrier_eV": 1.23, "interface_energy_J_per_m2": 1.89, "k_mesh": [6, 2, 1], "largest_force_eV_per_angstrom": 0.114, "relaxation_settled": true, "thickest_mixed_layer_angstrom": 0.0, "contact_atoms": 60, "contact_atoms_over_3.6_angstrom_from_the_semiconductors": 40, "structure_from_the_learned_potential": {"lattice_angstrom": [[3.854, 3.854, 0.0], [-11.561, 7.707, 0.0], [-0.086, 1.969, 36.817]], "species": ["W", "W", "W", "W", "W", "W", "W", "W", "W", "W", "W", "W", "W", "W", "W", "W", "W", "W", "W", "W", "P", "P", "P", "P", "P", "P", "P", "Ga", "Ga", "Ga", "Ga", "Ga", "P", "P", "P", "P", "P", "Ga", "Ga", "Ga", "Ga", "Ga", "P", "P", "P", "P", "P", "Ga", "Ga", "Ga", "Ga", "Ga", "P", "P", "P", "P", "P", "Ga", "Ga", "Ga", "Ga", "Ga", "P", "P", "P", "P", "P", "Ga", "Ga", "Ga", "Ga", "Ga", "P", "P", "P", "P", "P", "Ga", "Ga", "Ga", "Ga", "Ga", "P", "P", "P", "P", "P", "Ga", "Ga", "Ga", "Ga", "Ga", "P", "P", "P", "P", "P", "Ga", "Ga", "Ga", "Ga", "Ga", "P", "P", "P", "P", "P", "W", "W", "W", "W", "W", "W", "W", "W", "W", "W", "W", "W", "W", "W", "W", "W", "W", "W", "W", "W", "W", "W", "W", "W", "W", "W", "W", "W", "W", "W", "W", "W", "W", "W", "W", "W", "W", "W", "W", "W"], "cartesian_positions_angstrom": [[-4.387, 4.483, -14.696], [-1.996, 2.954, -14.659], [-1.27, 5.646, -14.656], [-3.611, 7.169, -14.649], [-5.94, 8.739, -14.624], [-6.674, 6.014, -14.637], [1.035, 4.1, -14.606], [-8.97, 7.586, -14.604], [0.329, 1.444, -14.589], [-8.177, 10.273, -14.548], [-8.243, 5.5, -12.56], [-3.51, 2.417, -12.543], [-2.894, 4.969, -12.526], [-1.256, 0.836, -12.461], [-5.107, 6.688, -12.466], [-2.021, 7.712, -12.393], [-10.586, 7.039, -12.347], [-7.468, 8.074, -12.335], [1.854, 1.962, -12.384], [-0.455, 3.552, -12.296], [-1.392, 5.796, -10.899], [-4.543, 5.056, -10.72], [0.96, 4.799, -10.704], [-3.787, 7.866, -10.67], [0.073, 1.741, -10.58], [-7.654, 9.598, -10.433], [-7.843, 6.22, -10.226], [-9.577, 9.631, -8.996], [-5.837, 5.847, -8.906], [-5.876, 9.736, -8.848], [-1.698, 1.819, -8.858], [-1.906, 5.809, -8.665], [-1.936, 3.792, -7.53], [-5.757, 7.754, -7.524], [-9.667, 7.78, -7.5], [1.96, 3.787, -7.493], [-5.814, 3.915, -7.46], [-7.699, 11.56, -6.102], [-3.887, 7.715, -6.098], [-7.703, 7.713, -6.153], [0.018, 3.848, -6.13], [-3.864, 3.853, -6.108], [0.0, 1.927, -4.769], [-7.708, 5.781, -4.769], [-7.708, 9.634, -4.769], [0.0, 5.781, -4.769], [-3.854, 5.781, -4.769], [-5.781, 9.634, -3.406], [-1.927, 5.781, -3.406], [-5.781, 5.781, -3.406], [1.927, 1.927, -3.406], [-1.927, 1.927, -3.406], [-9.634, 7.708, -2.044], [-1.927, 7.708, -2.044], [-5.781, 7.708, -2.044], [1.927, 3.854, -2.044], [-1.927, 3.854, -2.044], [-3.854, 7.708, -0.681], [0.0, 3.854, -0.681], [-3.854, 3.854, -0.681], [-7.708, 7.708, -0.681], [3.854, 3.854, -0.681], [-7.708, 5.781, 0.681], [0.0, 5.781, 0.681], [-3.854, 5.781, 0.681], [-7.708, 9.634, 0.681], [0.0, 1.927, 0.681], [-1.927, 5.781, 2.044], [-9.634, 9.634, 2.044], [-1.927, 1.927, 2.044], [-5.781, 5.781, 2.044], [-5.781, 9.634, 2.044], [-1.927, 7.708, 3.406], [1.927, 3.854, 3.406], [-1.927, 3.854, 3.406], [-5.781, 7.708, 3.406], [-9.634, 7.708, 3.406], [0.0, 3.854, 4.769], [-7.708, 7.708, 4.769], [3.854, 3.854, 4.769], [-3.854, 3.854, 4.769], [-3.854, 7.708, 4.769], [-0.068, 5.778, 6.154], [-7.655, 9.639, 6.135], [-0.006, 1.936, 6.089], [-3.902, 5.755, 6.167], [-7.644, 5.787, 6.144], [1.934, 1.996, 7.4], [-1.942, 1.91, 7.403], [-5.69, 9.61, 7.488], [-2.017, 5.762, 7.554], [-5.782, 5.77, 7.629], [-9.587, 7.786, 8.701], [-1.937, 3.732, 8.844], [1.922, 3.896, 8.828], [-2.164, 7.653, 8.997], [-5.585, 7.753, 8.986], [-7.635, 8.045, 9.968], [-3.971, 3.524, 9.998], [-11.487, 7.792, 10.054], [0.0, 3.72, 10.209], [-3.91, 7.736, 10.882], [0.63, 1.843, 11.566], [-7.538, 9.877, 11.619], [-3.769, 5.09, 11.653], [-8.123, 6.597, 11.664], [-0.413, 5.564, 11.682], [-6.801, 7.99, 13.344], [0.163, 3.463, 13.374], [-9.174, 9.54, 13.354], [-5.131, 3.755, 13.365], [-0.597, 0.642, 13.38], [-9.843, 6.823, 13.376], [-2.1, 4.919, 13.402], [-4.477, 6.522, 13.407], [-7.456, 5.175, 13.402], [-2.792, 2.244, 13.502], [-8.271, 7.427, 15.539], [0.911, 1.232, 15.574], [-5.217, 8.59, 15.561], [1.733, 3.933, 15.584], [-3.683, 4.353, 15.584], [-2.882, 7.021, 15.575], [-5.977, 5.882, 15.574], [-7.542, 10.103, 15.592], [-0.539, 5.517, 15.612], [-1.3, 2.827, 15.612], [-7.534, 5.305, 17.76], [-4.438, 6.464, 17.768], [-9.845, 6.844, 17.776], [-6.758, 7.999, 17.768], [-0.582, 0.675, 17.789], [-9.066, 9.534, 17.781], [-2.879, 2.225, 17.794], [0.2, 3.376, 17.792], [-5.206, 3.764, 17.776], [-2.114, 4.923, 17.792], [-5.218, 8.587, 19.97], [-5.987, 5.882, 19.968], [-7.533, 10.124, 20.001], [-8.305, 7.422, 19.979], [1.738, 3.959, 20.01], [0.957, 1.264, 20.011], [-0.573, 5.495, 19.998], [-1.34, 2.789, 20.008], [-2.9, 7.04, 19.966], [-3.653, 4.338, 19.978]]}, "structure_relaxed_in_r2scan": {"lattice_angstrom": [[3.854, 3.854, 0.0], [-11.561, 7.707, 0.0], [-0.188, 2.017, 36.789]], "species": ["W", "W", "W", "W", "W", "W", "W", "W", "W", "W", "W", "W", "W", "W", "W", "W", "W", "W", "W", "W", "P", "P", "P", "P", "P", "P", "P", "Ga", "Ga", "Ga", "Ga", "Ga", "P", "P", "P", "P", "P", "Ga", "Ga", "Ga", "Ga", "Ga", "P", "P", "P", "P", "P", "Ga", "Ga", "Ga", "Ga", "Ga", "P", "P", "P", "P", "P", "Ga", "Ga", "Ga", "Ga", "Ga", "P", "P", "P", "P", "P", "Ga", "Ga", "Ga", "Ga", "Ga", "P", "P", "P", "P", "P", "Ga", "Ga", "Ga", "Ga", "Ga", "P", "P", "P", "P", "P", "Ga", "Ga", "Ga", "Ga", "Ga", "P", "P", "P", "P", "P", "Ga", "Ga", "Ga", "Ga", "Ga", "P", "P", "P", "P", "P", "W", "W", "W", "W", "W", "W", "W", "W", "W", "W", "W", "W", "W", "W", "W", "W", "W", "W", "W", "W", "W", "W", "W", "W", "W", "W", "W", "W", "W", "W", "W", "W", "W", "W", "W", "W", "W", "W", "W", "W"], "cartesian_positions_angstrom": [[-4.272, 4.474, -14.674], [-1.884, 2.916, -14.632], [-1.163, 5.606, -14.639], [-3.487, 7.151, -14.629], [-5.813, 8.706, -14.608], [-6.563, 5.986, -14.621], [1.148, 4.069, -14.601], [-8.87, 7.558, -14.601], [0.412, 1.392, -14.574], [-8.092, 10.222, -14.547], [-8.091, 5.489, -12.554], [-3.41, 2.414, -12.57], [-2.769, 4.964, -12.495], [-1.164, 0.767, -12.425], [-4.981, 6.655, -12.457], [-1.863, 7.71, -12.376], [-10.489, 6.942, -12.372], [-7.355, 8.042, -12.325], [1.902, 1.873, -12.395], [-0.354, 3.532, -12.319], [-1.198, 5.651, -10.842], [-4.413, 5.081, -10.639], [1.035, 4.854, -10.672], [-3.675, 7.838, -10.68], [0.053, 1.834, -10.535], [-7.577, 9.591, -10.419], [-7.771, 6.235, -10.23], [-9.543, 9.645, -9.052], [-5.848, 5.804, -8.859], [-5.798, 9.712, -8.85], [-1.701, 1.899, -8.802], [-2.27, 5.804, -8.791], [-1.956, 3.853, -7.512], [-5.744, 7.739, -7.514], [-9.654, 7.788, -7.523], [1.971, 3.8, -7.509], [-5.819, 3.874, -7.467], [-7.693, 11.56, -6.12], [-3.866, 7.714, -6.101], [-7.706, 7.713, -6.164], [0.017, 3.86, -6.152], [-3.872, 3.838, -6.122], [0.0, 1.927, -4.769], [-7.708, 5.781, -4.769], [-7.708, 9.634, -4.769], [0.0, 5.781, -4.769], [-3.854, 5.781, -4.769], [-5.781, 9.634, -3.406], [-1.927, 5.781, -3.406], [-5.781, 5.781, -3.406], [1.927, 1.927, -3.406], [-1.927, 1.927, -3.406], [-9.634, 7.708, -2.044], [-1.927, 7.708, -2.044], [-5.781, 7.708, -2.044], [1.927, 3.854, -2.044], [-1.927, 3.854, -2.044], [-3.854, 7.708, -0.681], [0.0, 3.854, -0.681], [-3.854, 3.854, -0.681], [-7.708, 7.708, -0.681], [3.854, 3.854, -0.681], [-7.708, 5.781, 0.681], [0.0, 5.781, 0.681], [-3.854, 5.781, 0.681], [-7.708, 9.634, 0.681], [0.0, 1.927, 0.681], [-1.927, 5.781, 2.044], [-9.634, 9.634, 2.044], [-1.927, 1.927, 2.044], [-5.781, 5.781, 2.044], [-5.781, 9.634, 2.044], [-1.927, 7.708, 3.406], [1.927, 3.854, 3.406], [-1.927, 3.854, 3.406], [-5.781, 7.708, 3.406], [-9.634, 7.708, 3.406], [0.0, 3.854, 4.769], [-7.708, 7.708, 4.769], [3.854, 3.854, 4.769], [-3.854, 3.854, 4.769], [-3.854, 7.708, 4.769], [-0.062, 5.778, 6.147], [-7.658, 9.639, 6.131], [-0.003, 1.935, 6.089], [-3.894, 5.754, 6.158], [-7.65, 5.788, 6.138], [1.934, 1.993, 7.412], [-1.94, 1.909, 7.411], [-5.696, 9.6, 7.494], [-2.009, 5.763, 7.559], [-5.78, 5.761, 7.618], [-9.594, 7.78, 8.707], [-1.926, 3.733, 8.851], [1.924, 3.896, 8.836], [-2.159, 7.65, 8.993], [-5.587, 7.738, 8.978], [-7.634, 8.029, 9.967], [-3.966, 3.523, 10.004], [-11.491, 7.807, 10.072], [0.006, 3.698, 10.239], [-3.904, 7.726, 10.911], [0.66, 1.826, 11.587], [-7.51, 9.855, 11.573], [-3.788, 5.094, 11.657], [-8.11, 6.614, 11.687], [-0.41, 5.58, 11.655], [-6.833, 7.984, 13.358], [0.173, 3.484, 13.366], [-9.136, 9.617, 13.352], [-5.122, 3.805, 13.381], [-0.586, 0.693, 13.406], [-9.873, 6.803, 13.37], [-2.096, 4.958, 13.389], [-4.466, 6.54, 13.418], [-7.486, 5.174, 13.417], [-2.818, 2.24, 13.504], [-8.294, 7.451, 15.543], [0.922, 1.258, 15.561], [-5.22, 8.615, 15.565], [1.731, 3.95, 15.578], [-3.669, 4.368, 15.584], [-2.886, 7.019, 15.576], [-5.983, 5.902, 15.553], [-7.532, 10.126, 15.596], [-0.548, 5.53, 15.609], [-1.308, 2.85, 15.598], [-7.533, 5.32, 17.753], [-4.44, 6.486, 17.765], [-9.84, 6.871, 17.768], [-6.756, 8.01, 17.764], [-0.581, 0.695, 17.782], [-9.067, 9.553, 17.775], [-2.877, 2.245, 17.788], [0.203, 3.391, 17.786], [-5.203, 3.793, 17.77], [-2.114, 4.936, 17.788], [-5.211, 8.617, 19.956], [-5.977, 5.902, 19.971], [-7.527, 10.136, 19.988], [-8.299, 7.445, 19.971], [1.736, 3.972, 19.989], [0.953, 1.276, 20.0], [-0.568, 5.514, 19.976], [-1.342, 2.801, 20.001], [-2.895, 7.056, 19.96], [-3.656, 4.358, 19.971]]}}, {"contact_face": "(211)", "contact_strains_percent": [4.2, -0.7], "area_angstrom2": 89.1, "formula": "Ga48P55W71", "electron_barrier_eV": 1.16, "hole_barrier_eV": 1.07, "interface_energy_J_per_m2": 1.93, "rough_electron_barriers_at_the_semiconductors_upper_and_lower_faces_from_the_field_in_its_middle_eV": [1.24, 1.08], "k_mesh": [6, 2, 1], "largest_force_eV_per_angstrom": 0.045, "relaxation_settled": true, "thickest_mixed_layer_angstrom": 0.4, "contact_atoms": 71, "contact_atoms_over_3.6_angstrom_from_the_semiconductors": 42, "structure_from_the_learned_potential": {"lattice_angstrom": [[3.854, 3.854, 0.0], [-11.561, 11.561, 0.0], [2.749, -0.806, 36.004]], "species": ["W", "W", "W", "W", "W", "W", "W", "W", "W", "W", "W", "W", "W", "W", "W", "W", "W", "W", "W", "W", "W", "P", "P", "P", "P", "W", "P", "P", "Ga", "Ga", "Ga", "Ga", "Ga", "Ga", "P", "P", "P", "P", "P", "P", "Ga", "Ga", "Ga", "Ga", "Ga", "Ga", "P", "P", "P", "P", "P", "P", "Ga", "Ga", "Ga", "Ga", "Ga", "Ga", "P", "P", "P", "P", "P", "P", "Ga", "Ga", "Ga", "Ga", "Ga", "Ga", "P", "P", "P", "P", "P", "P", "Ga", "Ga", "Ga", "Ga", "Ga", "Ga", "P", "P", "P", "P", "P", "P", "Ga", "Ga", "Ga", "Ga", "Ga", "Ga", "P", "P", "P", "P", "P", "P", "Ga", "Ga", "Ga", "Ga", "Ga", "Ga", "P", "P", "P", "P", "P", "P", "Ga", "Ga", "Ga", "Ga", "Ga", "Ga", "P", "P", "P", "P", "P", "P", "P", "W", "W", "W", "W", "W", "W", "W", "W", "W", "W", "W", "W", "W", "W", "W", "W", "W", "W", "W", "W", "W", "W", "W", "W", "W", "W", "W", "W", "W", "W", "W", "W", "W", "W", "W", "W", "W", "W", "W", "W", "W", "W", "W", "W", "W", "W", "W", "W", "W"], "cartesian_positions_angstrom": [[-7.646, 13.48, -14.075], [-1.615, 2.998, -14.054], [-8.716, 9.045, -14.046], [1.136, 2.44, -14.019], [-0.486, 7.397, -14.015], [-5.997, 8.514, -13.996], [-3.23, 7.954, -13.989], [-6.313, 10.913, -12.785], [-9.09, 11.453, -12.804], [-4.726, 5.914, -12.758], [0.847, 4.808, -12.738], [-1.965, 5.4, -12.725], [-0.334, 0.402, -12.705], [-3.582, 10.357, -12.599], [-6.664, 13.318, -11.642], [-0.801, 2.925, -11.586], [-5.169, 8.274, -11.554], [2.012, 2.157, -11.538], [-2.428, 7.731, -11.549], [0.336, 7.246, -11.502], [-7.81, 9.02, -11.384], [-7.869, 11.437, -10.66], [-0.522, 5.14, -10.592], [-3.817, 5.703, -10.382], [-3.553, 9.52, -10.19], [-5.457, 10.965, -10.205], [-7.855, 14.679, -10.088], [0.206, 1.462, -9.986], [-6.461, 8.73, -9.196], [-2.111, 2.244, -9.202], [-9.5, 9.691, -9.032], [-5.564, 5.675, -8.73], [-1.976, 5.753, -8.786], [2.021, 2.068, -8.604], [-5.772, 11.504, -7.682], [1.837, 4.108, -7.544], [-9.534, 11.542, -7.507], [-1.954, 3.838, -7.463], [-1.875, 7.631, -7.422], [-5.798, 7.553, -7.368], [-7.79, 7.688, -6.14], [-7.626, 11.539, -6.162], [0.031, 7.694, -6.072], [-3.821, 7.724, -6.101], [-0.013, 0.031, -6.184], [-0.009, 3.873, -6.12], [-7.708, 9.634, -4.769], [-7.708, 13.488, -4.769], [-3.854, 5.781, -4.769], [-3.854, 9.634, -4.769], [0.0, 1.927, -4.769], [0.0, 5.781, -4.769], [-5.781, 5.781, -3.406], [-5.781, 9.634, -3.406], [1.927, 5.781, -3.406], [-1.927, 5.781, -3.406], [-9.634, 9.634, -3.406], [1.927, 1.927, -3.406], [-5.781, 7.708, -2.044], [-5.781, 11.561, -2.044], [-1.927, 3.854, -2.044], [-1.927, 7.708, -2.044], [-9.634, 11.561, -2.044], [1.927, 3.854, -2.044], [0.0, 7.708, -0.681], [-3.854, 7.708, -0.681], [0.0, 0.0, -0.681], [0.0, 3.854, -0.681], [-3.854, 11.561, -0.681], [-7.708, 11.561, -0.681], [-3.854, 5.781, 0.681], [-3.854, 9.634, 0.681], [0.0, 1.927, 0.681], [0.0, 5.781, 0.681], [-7.708, 9.634, 0.681], [-7.708, 13.488, 0.681], [1.927, 5.781, 2.044], [-1.927, 5.781, 2.044], [-9.634, 9.634, 2.044], [1.927, 1.927, 2.044], [-5.781, 5.781, 2.044], [-5.781, 9.634, 2.044], [-1.927, 3.854, 3.406], [-1.927, 7.708, 3.406], [-9.634, 11.561, 3.406], [1.927, 3.854, 3.406], [-5.781, 7.708, 3.406], [-5.781, 11.561, 3.406], [0.0, 0.0, 4.769], [0.0, 3.854, 4.769], [-3.854, 11.561, 4.769], [-7.708, 11.561, 4.769], [0.0, 7.708, 4.769], [-3.854, 7.708, 4.769], [0.026, 1.918, 6.183], [0.073, 5.753, 6.14], [-7.78, 9.659, 6.145], [-7.726, 13.492, 6.196], [-3.819, 5.768, 6.075], [-3.903, 9.651, 6.077], [-5.789, 5.814, 7.323], [-1.885, 5.662, 7.413], [-5.83, 9.748, 7.432], [1.985, 5.745, 7.586], [-9.674, 9.662, 7.607], [1.924, 1.928, 7.622], [-1.908, 7.681, 8.546], [-5.814, 7.761, 8.636], [-5.819, 11.556, 8.963], [-1.887, 3.84, 8.959], [1.96, 3.86, 9.052], [-9.651, 11.563, 9.08], [-3.829, 7.664, 9.809], [-0.15, 7.791, 10.044], [-3.746, 11.344, 10.106], [0.017, 4.144, 10.438], [-7.708, 11.401, 10.528], [-0.004, 0.008, 10.601], [-4.096, 5.908, 11.221], [-3.455, 9.362, 11.28], [-0.919, 6.507, 11.898], [-0.524, 2.464, 12.178], [-9.124, 13.481, 12.175], [-6.351, 12.943, 12.181], [-7.096, 8.609, 12.193], [2.678, 4.2, 13.036], [-9.9, 11.338, 13.039], [-7.174, 10.826, 13.093], [-0.052, 4.658, 13.091], [-5.634, 5.887, 13.098], [-2.801, 5.411, 13.148], [-4.558, 10.217, 13.193], [-8.746, 8.809, 14.224], [-0.48, 7.183, 14.27], [1.043, 2.182, 14.245], [-7.722, 13.249, 14.256], [-3.225, 7.699, 14.337], [-1.708, 2.768, 14.329], [-5.965, 8.214, 14.341], [-9.143, 11.193, 15.54], [3.507, 4.029, 15.552], [-4.7, 5.688, 15.616], [-3.63, 10.1, 15.625], [0.784, 4.582, 15.616], [-1.941, 5.142, 15.633], [-6.385, 10.662, 15.645], [2.054, 2.006, 16.84], [-6.742, 13.035, 16.84], [-0.691, 2.557, 16.855], [-2.319, 7.528, 16.861], [0.42, 6.97, 16.885], [-5.072, 8.068, 16.9], [-7.834, 8.633, 16.853], [-10.967, 11.559, 18.132], [-8.224, 11.014, 18.135], [1.699, 4.391, 18.14], [-3.8, 5.496, 18.158], [-1.053, 4.95, 18.156], [-2.691, 9.909, 18.166], [-5.455, 10.464, 18.148], [-8.577, 13.395, 19.41], [-5.828, 12.852, 19.403], [0.23, 2.374, 19.419], [-1.413, 7.336, 19.444], [-2.519, 2.924, 19.431], [-4.152, 7.885, 19.43], [-6.918, 8.438, 19.417], [-10.036, 11.372, 20.723], [-7.296, 10.831, 20.682], [2.623, 4.209, 20.724], [-2.887, 5.315, 20.726], [-0.129, 4.766, 20.711], [-5.616, 5.865, 20.727], [-4.528, 10.274, 20.69]]}, "structure_relaxed_in_r2scan": {"lattice_angstrom": [[3.854, 3.854, 0.0], [-11.561, 11.561, 0.0], [2.528, -0.93, 35.991]], "species": ["W", "W", "W", "W", "W", "W", "W", "W", "W", "W", "W", "W", "W", "W", "W", "W", "W", "W", "W", "W", "W", "P", "P", "P", "P", "W", "P", "P", "Ga", "Ga", "Ga", "Ga", "Ga", "Ga", "P", "P", "P", "P", "P", "P", "Ga", "Ga", "Ga", "Ga", "Ga", "Ga", "P", "P", "P", "P", "P", "P", "Ga", "Ga", "Ga", "Ga", "Ga", "Ga", "P", "P", "P", "P", "P", "P", "Ga", "Ga", "Ga", "Ga", "Ga", "Ga", "P", "P", "P", "P", "P", "P", "Ga", "Ga", "Ga", "Ga", "Ga", "Ga", "P", "P", "P", "P", "P", "P", "Ga", "Ga", "Ga", "Ga", "Ga", "Ga", "P", "P", "P", "P", "P", "P", "Ga", "Ga", "Ga", "Ga", "Ga", "Ga", "P", "P", "P", "P", "P", "P", "Ga", "Ga", "Ga", "Ga", "Ga", "Ga", "P", "P", "P", "P", "P", "P", "P", "W", "W", "W", "W", "W", "W", "W", "W", "W", "W", "W", "W", "W", "W", "W", "W", "W", "W", "W", "W", "W", "W", "W", "W", "W", "W", "W", "W", "W", "W", "W", "W", "W", "W", "W", "W", "W", "W", "W", "W", "W", "W", "W", "W", "W", "W", "W", "W", "W"], "cartesian_positions_angstrom": [[-7.543, 13.539, -14.069], [-1.504, 3.041, -14.018], [-8.597, 9.094, -14.041], [1.248, 2.494, -13.982], [-0.376, 7.462, -14.016], [-5.884, 8.558, -13.973], [-3.125, 8.027, -13.97], [-6.242, 10.957, -12.747], [-8.976, 11.507, -12.839], [-4.602, 5.957, -12.735], [0.946, 4.868, -12.709], [-1.854, 5.487, -12.716], [-0.218, 0.455, -12.611], [-3.51, 10.41, -12.572], [-6.529, 13.374, -11.664], [-0.704, 3.034, -11.562], [-5.127, 8.281, -11.502], [2.166, 2.118, -11.484], [-2.329, 7.804, -11.506], [0.457, 7.296, -11.508], [-7.712, 9.085, -11.365], [-7.862, 11.577, -10.622], [-0.463, 5.252, -10.539], [-3.871, 5.682, -10.344], [-3.526, 9.609, -10.212], [-5.434, 11.075, -10.18], [-7.718, 14.714, -10.074], [0.267, 1.483, -10.057], [-6.4, 8.802, -9.17], [-2.043, 2.286, -9.219], [-9.366, 9.73, -9.046], [-5.587, 5.698, -8.701], [-1.998, 5.769, -8.8], [2.085, 2.049, -8.643], [-5.791, 11.522, -7.68], [1.861, 4.097, -7.582], [-9.534, 11.545, -7.493], [-1.965, 3.859, -7.456], [-1.897, 7.639, -7.427], [-5.804, 7.588, -7.351], [-7.813, 7.682, -6.148], [-7.628, 11.553, -6.156], [0.012, 7.69, -6.079], [-3.827, 7.723, -6.093], [-0.017, 0.026, -6.19], [0.003, 3.872, -6.142], [-7.708, 9.634, -4.769], [-7.708, 13.488, -4.769], [-3.854, 5.781, -4.769], [-3.854, 9.634, -4.769], [0.0, 1.927, -4.769], [0.0, 5.781, -4.769], [-5.781, 5.781, -3.406], [-5.781, 9.634, -3.406], [1.927, 5.781, -3.406], [-1.927, 5.781, -3.406], [-9.634, 9.634, -3.406], [1.927, 1.927, -3.406], [-5.781, 7.708, -2.044], [-5.781, 11.561, -2.044], [-1.927, 3.854, -2.044], [-1.927, 7.708, -2.044], [-9.634, 11.561, -2.044], [1.927, 3.854, -2.044], [0.0, 7.708, -0.681], [-3.854, 7.708, -0.681], [0.0, 0.0, -0.681], [0.0, 3.854, -0.681], [-3.854, 11.561, -0.681], [-7.708, 11.561, -0.681], [-3.854, 5.781, 0.681], [-3.854, 9.634, 0.681], [0.0, 1.927, 0.681], [0.0, 5.781, 0.681], [-7.708, 9.634, 0.681], [-7.708, 13.488, 0.681], [1.927, 5.781, 2.044], [-1.927, 5.781, 2.044], [-9.634, 9.634, 2.044], [1.927, 1.927, 2.044], [-5.781, 5.781, 2.044], [-5.781, 9.634, 2.044], [-1.927, 3.854, 3.406], [-1.927, 7.708, 3.406], [-9.634, 11.561, 3.406], [1.927, 3.854, 3.406], [-5.781, 7.708, 3.406], [-5.781, 11.561, 3.406], [0.0, 0.0, 4.769], [0.0, 3.854, 4.769], [-3.854, 11.561, 4.769], [-7.708, 11.561, 4.769], [0.0, 7.708, 4.769], [-3.854, 7.708, 4.769], [0.018, 1.922, 6.175], [0.059, 5.759, 6.151], [-7.774, 9.66, 6.143], [-7.723, 13.488, 6.177], [-3.81, 5.764, 6.082], [-3.892, 9.648, 6.07], [-5.782, 5.776, 7.321], [-1.893, 5.651, 7.458], [-5.812, 9.765, 7.422], [1.976, 5.764, 7.592], [-9.682, 9.672, 7.595], [1.926, 1.917, 7.597], [-1.921, 7.676, 8.604], [-5.782, 7.75, 8.573], [-5.812, 11.574, 8.967], [-1.873, 3.834, 9.011], [1.97, 3.844, 9.005], [-9.669, 11.567, 9.055], [-3.865, 7.698, 9.848], [-0.147, 7.755, 10.108], [-3.693, 11.488, 10.067], [0.112, 4.105, 10.495], [-7.746, 11.348, 10.49], [-0.036, 0.028, 10.581], [-4.205, 5.917, 11.251], [-3.54, 9.501, 11.227], [-1.024, 6.481, 11.96], [-0.649, 2.385, 12.216], [-9.263, 13.411, 12.219], [-6.283, 12.808, 12.199], [-6.67, 8.86, 11.994], [2.57, 4.101, 13.028], [-10.027, 11.259, 13.032], [-7.391, 10.819, 13.109], [-0.179, 4.576, 13.103], [-5.804, 5.774, 13.098], [-2.921, 5.368, 13.164], [-4.748, 10.1, 13.178], [-8.885, 8.689, 14.307], [-0.596, 7.124, 14.307], [0.918, 2.1, 14.263], [-7.8, 13.161, 14.279], [-3.387, 7.643, 14.364], [-1.85, 2.722, 14.344], [-6.157, 8.127, 14.303], [-9.283, 11.119, 15.578], [3.371, 3.955, 15.563], [-4.845, 5.624, 15.629], [-3.772, 10.008, 15.636], [0.652, 4.515, 15.613], [-2.075, 5.076, 15.646], [-6.541, 10.577, 15.649], [1.932, 1.936, 16.84], [-6.879, 12.959, 16.863], [-0.815, 2.489, 16.856], [-2.445, 7.458, 16.874], [0.292, 6.907, 16.9], [-5.214, 7.992, 16.9], [-7.976, 8.544, 16.869], [-11.102, 11.491, 18.157], [-8.362, 10.939, 18.158], [1.574, 4.325, 18.156], [-3.936, 5.426, 18.174], [-1.181, 4.889, 18.167], [-2.829, 9.831, 18.177], [-5.597, 10.384, 18.165], [-8.708, 13.318, 19.432], [-5.958, 12.782, 19.412], [0.107, 2.315, 19.418], [-1.538, 7.267, 19.45], [-2.635, 2.856, 19.433], [-4.276, 7.812, 19.423], [-7.045, 8.36, 19.421], [-10.173, 11.303, 20.742], [-7.434, 10.758, 20.69], [2.495, 4.139, 20.742], [-3.014, 5.249, 20.731], [-0.245, 4.702, 20.718], [-5.745, 5.793, 20.748], [-4.652, 10.198, 20.684]]}}], "notes_on_the_results": {"notes": ["in cells 1, 2, 3 and 4 the two interfaces together are rich in the semiconductor's anions, as the search could choose among a face's endings and add atoms; a real contact with fewer to draw on could have another barrier", "the search could add or remove atoms at the chemical potentials given, as if from a reservoir, and the interface energy includes what that gained; had the two crystals been their only source, with pure elements left over, the same cells would give 2.26 J/m², or less if those elements reacted in turn"]}, "run_times": ["structure search with the learned potential PET-MAD, 7 runs (87 to 174 atoms): 398 to 703 s each on 16 vCPUs (AMD EPYC).", "r²SCAN relaxation in our DFT code, 4 runs (87 to 174 atoms): 202 to 1,410 s each on 16 vCPUs (AMD EPYC, Intel Xeon).", "r²SCAN single point in our DFT code (87 atoms): 274 s on 16 vCPUs (AMD EPYC).", "r²SCAN single point in our DFT code, 2 runs (146 to 147 atoms): 170 to 254 s each on 16 vCPUs (AMD EPYC, Intel Xeon).", "r²SCAN single point in our DFT code (174 atoms): 196 s on 60 vCPUs (AMD EPYC)."]}